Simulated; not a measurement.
{"formula": "La2RuC4", "space_group": "Ibam", "property": "plasma frequency and Fermi velocity", "method": {"name": "r²SCAN", "program": "The DFT code and BoltzTraP2 26.3.1", "known_error": "In our tests on 28 metals, its plasma frequencies missed the measured ones by 13% in the median and were mostly too high, most of all in the magnets Fe and FeSn, at 1.7 and 2.6 times the measured."}, "notes": ["BoltzTraP2 interpolated the bands from 407 irreducible k-points. The sums over the Fermi surface are at 300 K, without spin–orbit coupling. The plasma frequency is Drude's, unscreened. All electrons are taken to have one mean free path λ, which isn't calculated. Correlations that make electrons heavier are left out."], "structure": {"cell": {"a": 7.919, "b": 10.237, "c": 5.466}, "sites": [["La", "8j", 0.152, 0.3497, 0], ["Ru", "4a", 0, 0, 0.25], ["C", "8j", 0.1687, 0.0729, 0], ["C", "8j", 0.1714, 0.6203, 0]], "relaxed_in": "r²SCAN", "starting_structure": "a calculated one from the Alexandria database"}, "values": {"plasma_frequency_eV": 1.74, "rms_fermi_velocity_1e5_m_per_s": 3.48, "resistivity_times_mean_free_path_1e-16_ohm_m2": 60.8, "lowest_plasma_frequency_eV": 1.06, "highest_plasma_frequency_eV": 2.54, "resistivity_times_mean_free_path_along_best_axis_1e-16_ohm_m2": 31.6, "resistivity_times_mean_free_path_along_worst_axis_1e-16_ohm_m2": 134}, "ground_state": {"method": "r²SCAN", "program": "dft", "energy_above_hull_meV_per_atom": 19, "magnetic_order": "none"}, "notes_on_the_results": {"notes": ["The plasma frequency is 2.54 eV along a, 1.23 along c and 1.06 along b, with a root mean square of 1.74. On their own k-mesh, these sums have 0.15 states per eV and atom at the Fermi level.", "The resistivity times λ is 31.6 × 10⁻¹⁶ Ω m² along a, 97.8 along c and 134 along b, with a harmonic mean of 60.8."]}, "run_times": {"this_property": ["r²SCAN single point with band energies, 5 runs (14 atoms, 240 k-points): from 10 s (bands at 71 k-points) to 26 s (bands at 407 k-points) on 16 vCPUs (AMD EPYC), summing to 95 s.", "BoltzTraP2, band interpolation and Boltzmann transport, 3 runs (14 atoms, 4 bands): from 2 s (71 irreducible k-points) to 2 s (407 irreducible k-points) on 4 vCPUs (AMD EPYC), summing to 6 s.", "Together these used 26 vCPU-minutes."]}}